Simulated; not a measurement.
{"formula": "MgAs2", "space_group": "I4_122", "property": "relaxed structure and formation energy", "method": {"name": "r²SCAN", "program": "dft", "known_error": "On compounds other than oxides and halides in our tests, it missed measured formation enthalpies by 0.06 eV per atom and volumes by 1.6% on average. Its competing phases and elements may have used one too. Put on one zero, their energies agreed within 0.13 meV per atom in nine of ten, but about one magnetic run in fifty ended in another state."}, "notes": ["A learned potential took the relaxation's first steps, and DFT finished it. No distortion of lower symmetry was looked for, except any that an order of spins or orbitals brings, so the crystal may be unstable against one.", "The hull is built from a list of measured and predicted phases of these elements, in the same method. Most of those were relaxed by a learned potential and then loosely by DFT, which in a few left the potential's cell as it was.", "The formation energy is relative to hcp Mg and black As (not its usual form).", "The gap in r²SCAN is typically 20 to 30% too narrow, by our tests."], "values": {"formation_energy_eV_per_atom": -0.423, "energy_above_hull_meV_per_atom": 46, "cohesive_energy_eV_per_atom": 2.91, "band_gap_eV": 1.18, "gap_is_direct": true, "least_direct_gap_eV": 1.18, "density_g_per_cm3": 3.98, "volume_Å3_per_atom": 24.21, "magnetic_order": "none", "dimensions_of_bonding": 3, "is_polar": false, "nearest_neighbours_Å": {"As–As": 2.46, "Mg–As": 2.67}, "neighbours": {"Mg": "4 As at 2.67 Å [MgAs₄, with angles of 99, 100 and 132°]", "As": "2 As at 2.46 Å and 2 Mg at 2.67 Å"}, "lowest_mixture_of_other_formulas": [{"formula": "MgAs4", "space_group": "P4_12_12", "share_of_atoms": 0.667, "formation_energy_eV_per_atom": -0.305, "structure_is_from": "the Materials Project"}, {"formula": "Mg3As2", "space_group": "Ia-3", "share_of_atoms": 0.333, "formation_energy_eV_per_atom": -0.794, "structure_is_from": "the Materials Project"}], "energy_above_that_mixture_meV_per_atom": 46}, "structure": {"cell": {"a": 7.945, "c": 4.602}, "sites": [["Mg", "4a", 0, 0, 0], ["As", "8f", 0.4432, 0.25, 0.125]], "relaxed_in": "r²SCAN", "before_relaxation": {"source": "a calculated one from the Alexandria database", "space_group": "I4_122", "cell": {"a": 7.997, "c": 4.646}, "sites": [["Mg", "4a", 0, 0, 0], ["As", "8f", 0.4448, 0.25, 0.125]]}}, "notes_on_the_results": {"notes": ["Through its 4 As, Mg shares corners with 4 Mg (Mg–As–Mg 161°).", "Only estimates put some other structures of this formula higher, so one may still be lower. They rest on stored DFT results in the DFT code's r²SCAN+rVV10, shifted by a fit to the scale of the DFT code's r²SCAN. Only the shift depends on structures that a learned potential relaxed. The nearest are in space groups P2_1/c and Cmce, and are estimated to lie about 25 and 45 meV per atom higher.", "The relaxed crystal is itself among the listed phases, one from Alexandria.", "No moments survive from a start with parallel spins.", "The band gap is direct, at the zone-boundary point k = (1, 0, 0). Here k is in the reciprocal axes of the conventional cell."]}, "run_times": {"relaxation_and_ground_state": ["The learned potential PET-MAD, first guess at the structure, which DFT may not use (6 atoms): 9 s on 4 vCPUs (Intel Xeon).", "r²SCAN single point, 2 runs (6 atoms): 9 s (81 k-points, spin-polarised) and 10 s (256 k-points) on 4 vCPUs (AMD EPYC).", "r²SCAN relaxation (6 atoms, 81 k-points, 7 steps): 11 s on 4 vCPUs (AMD EPYC).", "r²SCAN single point with band energies, 2 runs (6 atoms, 81 k-points): 7 s (bands at 8 k-points) and 10 s (bands at 50 k-points) on 4 vCPUs (AMD EPYC).", "Together these used 3.7 vCPU-minutes."]}}